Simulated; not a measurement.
{"formula": "Ba5SrTe6", "space_group": "C2/m", "property": "electric field gradients and quadrupole couplings", "method": {"name": "r²SCAN+rVV10", "program": "dft", "known_error": "In our tests on 74 crystals, 83 quadrupole couplings of various elements lay typically 10% from the measured ones, and within 25% four times in five, though small ones can be far off."}, "notes": ["The gradients are for atoms at rest. Vzz is the tensor's principal value of largest size. A coupling is the size of eQVzz/h, for the isotope's tabulated quadrupole moment Q (Stone, IAEA, INDC(NDS)-0833, 2021). A site's number counts its element's sites in the structure's order.", "Spin–orbit coupling is left out, which can move the gradients at and beside Te. In our tests it moved some heavy elements' by next to nothing, and Bi's in Bi₂Se₃ by over half.", "The remaining notes are on the crystal's structure and ground state.", "The gap in r²SCAN+rVV10 is typically 20 to 30% too narrow, by our tests.", "With spin–orbit coupling a gap in r²SCAN+rVV10 is usually too narrow, so it needn't be nearer the real one than the gap without."], "values": {"sites": {"Ba1": {"Vzz_1e21_V_per_m2": 2.3, "asymmetry": 0.61, "Vzz_axis": "towards a neighbouring Te", "isotope": "137Ba", "quadrupole_coupling_size_MHz": 13.1, "highest_NQR_line_MHz": 6.95}, "Ba2": {"Vzz_1e21_V_per_m2": -1.23, "asymmetry": 0.2, "Vzz_axis": "at 13° to its shortest bond (to Te)", "isotope": "137Ba", "quadrupole_coupling_size_MHz": 6.99, "highest_NQR_line_MHz": 3.52}, "Ba3": {"Vzz_1e21_V_per_m2": 0.62, "asymmetry": 0.03, "Vzz_axis": "at 54° to its shortest bond (to Te)", "isotope": "137Ba", "quadrupole_coupling_size_MHz": 3.57, "highest_NQR_line_MHz": 1.78}, "Sr": {"Vzz_1e21_V_per_m2": -0.071, "asymmetry": 0.26, "isotope": "87Sr", "quadrupole_coupling_size_MHz": 0.52, "highest_NQR_line_MHz": 0.086}, "Te1": {"Vzz_1e21_V_per_m2": 2.95, "asymmetry": 0.36}, "Te2": {"Vzz_1e21_V_per_m2": 2.87, "asymmetry": 0.2}}}, "structure": {"cell": {"a": 8.526, "b": 14.764, "c": 8.524, "beta": 109.49}, "sites": [["Ba", "2a", 0, 0, 0], ["Ba", "4g", 0, 0.3319, 0], ["Ba", "4h", 0, 0.1662, 0.5], ["Sr", "2d", 0, 0.5, 0.5], ["Te", "4i", 0.2563, 0, 0.7464], ["Te", "8j", 0.2447, 0.337, 0.7453]], "relaxed_in": "r²SCAN+rVV10", "starting_structure": "a calculated one from the Alexandria database"}, "ground_state": {"method": "r²SCAN+rVV10", "program": "dft", "energy_above_hull_meV_per_atom": 6, "magnetic_order": "none"}, "run_times": {"this_property": ["r²SCAN+rVV10 single point with electric field gradients (12 atoms, 100 k-points): 13 s on 16 vCPUs (AMD EPYC)."]}}